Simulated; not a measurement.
{"material": "amorphous SiO₂/largely crystalline HfO₂ with an oxide layer of 75% Th and 25% Mg", "family": "dipole layers between amorphous silica and largely crystalline hafnia", "design": {"dopant": "Th", "codopant": "Mg", "share": 25}, "added_cations_1e14_per_cm2": {"Mg": 1.81, "Th": 5.44}, "method": "Learned potentials made this structure. NEP89 quenched the two films, and PET-MAD relaxed them, and then, with every mass set to 25 u, melted the middle of the stack at 5000 K, held it at 3200 K for 4.5 ps, cooled it to 1400 K in 9 ps and then to 100 K, and relaxed it. r²SCAN at 500 eV (PAW, Γ point, dipole correction) then relaxed it for up to 12 steps, towards 0.12 eV/Å. Atoms tagged 0 stayed where the potentials put them, and those tagged 2 moved as one body. The undoped stacks' and crystalline oxides' values were calculated beforehand in the DFT code, with the same PAW files. A threshold shift is the vacuum step of a blank, which is the same stack with a layer of HfO₂, less this stack's.", "check_against_measurements": "This method missed its check: for six elements, differences between mean shifts were 0.32 V off, where 0.25 was allowed and predicting no change gives 0.44. That supports a large change's direction, and not its size. The other quantities are unchecked. No measured shift was compared for Th.", "limits": "There is no silicon channel, gate metal or fixed charge, and the layer was put at the interface by hand. The potentials have no explicit long-range electrostatics. PET-MAD's energies favour large dipoles more than r²SCAN's do, so it probably exaggerates differences between layers. The slab's free faces can set its gap. The melt's height is fixed by an assumed volume for each oxide, which the added thickness mostly repeats.", "note": "This is one small glass. Its step scatters from glass to glass by 0.6 to 1.2 V, depending on the layer, so only the mean of many is a prediction. A state's shares are as the DFT code divides it among the atoms, and another division would give other shares.", "zero_of_the_shifts": "The blank only adds HfO₂ to HfO₂, which should shift nothing, yet its vacuum step lies 0.26 ± 0.05 V from that of the stack with no layer, for an unknown cause. So the zero of these shifts is unsure by about that much, and those from the blank were mostly more negative than the measured ones.", "threshold_shift_of_all_cells_V": {"mean": -0.426, "standard_error": 0.066, "cells": 126, "mean_from_the_stack_with_no_layer": -0.151}, "r2SCAN": {"vacuum_step_hafnia_less_silica_eV": -1.207, "slab_gap_eV": 3.808, "highest_filled_state_shares": {"O": 0.95, "Si": 0.01, "Hf": 0.04, "Th": 0.01, "Mg": 0.0}, "lowest_empty_state_shares": {"O": 0.4, "Si": 0.0, "Hf": 0.6, "Th": 0.0, "Mg": 0.0}, "threshold_shift_V": -0.584, "largest_force_left_eV_per_angstrom": 0.088, "dopants": {"Mg": {"effective_coordination_number": 3.59, "oxygen_bond_angstrom": 2.021, "share_of_its_oxygens_on_Si": 0.88, "share_of_its_oxygens_on_Hf": 0.12}, "Th": {"effective_coordination_number": 6.04, "oxygen_bond_angstrom": 2.373, "share_of_its_oxygens_on_Si": 0.44, "share_of_its_oxygens_on_Hf": 0.56}}, "Si_O_Si_bridges": 41, "oxygens_on_one_Si": 14, "O_O_bonds": 0}, "structure_from_the_learned_potentials": {"cell_angstrom": [10.5, 10.5, 29.0], "elements": "O O Si O Si O Si O O O O Si O Si O O Si O O O O O O Si O O O O Si O O O Si Si Si O O Si O O Si O Si O O Si Si O O Si O Si Si O Si Si O O O O O O O O O O O Si O O Si Si Hf O O Hf O Hf Hf O O O O O O Hf O Hf O O O O O Hf Hf O Hf Hf O O Hf Hf O O Hf Hf Hf O O Hf O Hf O O O O O O Hf Hf O O O Hf O Hf O O O O O O O O O O O O Hf O O O Hf Hf Th O O Mg O Th O Th Mg Th O Th O O O O Th O O O O O", "tags": "1110001100010010101011111100111101111010010011000101000010111001101101012222221122122222112122221221112112112121112222121212112111211111211211211111111111111111111111", "positions_angstrom": [[6.418, 2.405, 9.828], [3.214, 5.682, 9.814], [1.681, 5.784, 10.302], [10.055, 2.446, 8.88], [4.059, 4.326, 5.93], [10.076, 6.903, 7.721], [1.764, 4.679, 13.193], [9.652, 0.766, 12.972], [9.13, 8.247, 5.843], [6.52, 6.773, 7.684], [8.006, 0.011, 5.775], [4.968, 9.677, 10.598], [5.602, 4.932, 5.864], [1.937, 6.441, 5.622], [1.201, 7.216, 9.682], [5.473, 0.71, 6.512], [8.969, 4.576, 11.674], [7.048, 4.171, 7.916], [7.135, 6.91, 12.191], [9.766, 10.467, 7.628], [8.671, 0.795, 10.18], [5.43, 8.311, 9.725], [3.847, 0.232, 10.038], [3.109, 1.543, 9.402], [5.442, 4.875, 9.609], [9.497, 6.11, 11.386], [3.003, 5.303, 5.084], [2.064, 6.485, 7.247], [9.1, 9.799, 13.184], [10.154, 3.362, 11.447], [3.758, 3.01, 9.596], [8.28, 4.496, 13.117], [3.913, 1.186, 6.356], [8.445, 7.387, 11.347], [6.755, 3.935, 9.474], [4.552, 9.046, 12.024], [1.701, 5.677, 11.904], [9.46, 9.825, 6.138], [7.952, 4.386, 10.422], [7.665, 1.368, 7.969], [1.809, 9.397, 5.879], [7.993, 7.682, 9.775], [6.841, 5.403, 6.861], [6.835, 9.361, 7.888], [9.175, 8.702, 11.942], [0.498, 2.994, 10.053], [6.793, 7.977, 8.743], [0.389, 10.054, 5.354], [3.007, 0.001, 5.647], [6.309, 2.299, 13.391], [3.948, 2.685, 5.638], [3.962, 4.502, 9.016], [1.074, 7.456, 8.082], [0.328, 6.162, 5.317], [9.141, 1.09, 8.644], [9.542, 6.713, 6.195], [2.646, 9.037, 14.438], [3.537, 4.511, 7.41], [6.339, 10.486, 10.81], [7.003, 1.733, 14.726], [1.007, 4.468, 9.609], [3.166, 1.264, 7.802], [1.465, 8.93, 7.442], [1.57, 1.051, 14.67], [0.309, 4.473, 13.888], [2.218, 7.992, 5.117], [10.4, 9.222, 14.243], [7.218, 1.314, 10.733], [8.254, 5.712, 6.082], [1.644, 1.814, 10.126], [6.946, 0.243, 7.018], [1.361, 9.925, 14.807], [9.821, 8.666, 23.479], [2.817, 2.169, 21.91], [8.066, 4.573, 23.906], [8.07, 0.759, 22.39], [9.815, 2.171, 21.907], [4.568, 0.759, 22.394], [4.474, 5.225, 18.428], [6.03, 3.932, 19.146], [2.818, 7.417, 21.894], [1.069, 9.811, 23.911], [0.911, 6.878, 15.984], [8.072, 9.815, 23.912], [9.819, 4.889, 22.091], [6.32, 8.668, 23.483], [6.318, 10.144, 22.101], [1.071, 6.004, 22.374], [8.406, 9.806, 16.352], [9.963, 2.44, 15.984], [4.566, 9.814, 23.916], [0.896, 0.911, 20.324], [9.824, 7.417, 21.891], [2.82, 3.422, 23.492], [6.318, 3.425, 23.487], [8.067, 2.129, 23.863], [2.722, 2.109, 19.688], [9.817, 3.423, 23.489], [9.82, 10.143, 22.095], [5.176, 7.159, 14.09], [4.51, 10.232, 17.759], [7.689, 4.909, 18.308], [4.57, 2.127, 23.867], [7.859, 4.387, 16.368], [6.482, 7.699, 19.773], [1.069, 0.758, 22.389], [9.907, 2.316, 19.75], [0.792, 8.61, 20.101], [1.069, 7.368, 23.849], [9.822, 9.815, 19.625], [1.069, 4.567, 23.907], [9.886, 6.915, 19.708], [8.282, 2.971, 18.795], [4.438, 0.829, 15.788], [6.319, 4.89, 22.086], [8.072, 7.375, 23.845], [6.314, 2.17, 21.907], [2.821, 4.887, 22.093], [2.623, 7.618, 19.754], [8.07, 6.008, 22.372], [4.946, 1.403, 13.222], [4.57, 4.571, 23.908], [8.056, 5.993, 20.208], [2.819, 8.666, 23.482], [2.862, 1.181, 17.918], [9.766, 8.368, 16.166], [1.065, 2.124, 23.864], [4.56, 6.58, 20.168], [2.983, 6.575, 18.022], [4.568, 4.999, 16.403], [6.321, 7.42, 21.893], [1.118, 6.093, 20.265], [3.197, 9.226, 18.881], [8.344, 8.56, 20.074], [8.229, 0.912, 20.279], [0.923, 2.907, 18.669], [4.572, 7.374, 23.845], [9.922, 0.841, 18.225], [6.404, 2.041, 19.71], [2.819, 10.142, 22.098], [6.337, 6.416, 18.165], [5.841, 9.278, 18.963], [4.569, 6.006, 22.372], [1.074, 1.542, 16.903], [3.667, 2.837, 14.89], [1.91, 3.292, 16.167], [2.221, 3.129, 12.985], [5.251, 7.248, 12.086], [9.857, 8.265, 18.142], [3.279, 7.003, 15.71], [4.702, 8.789, 16.338], [5.3, 9.799, 14.277], [0.331, 2.221, 13.436], [10.388, 4.853, 16.069], [4.567, 1.232, 20.192], [6.969, 5.675, 14.506], [2.85, 5.268, 14.234], [0.934, 9.903, 16.405], [8.745, 6.764, 15.438], [5.698, 3.778, 13.766], [8.03, 1.42, 16.606], [7.569, 9.624, 13.752], [6.125, 1.221, 17.943], [3.395, 3.844, 19.305], [9.649, 5.495, 18.206], [7.31, 2.076, 12.149]]}, "structure_after_r2SCAN": {"cell_angstrom": [10.5, 10.5, 29.0], "elements": "O O Si O Si O Si O O O O Si O Si O O Si O O O O O O Si O O O O Si O O O Si Si Si O O Si O O Si O Si O O Si Si O O Si O Si Si O Si Si O O O O O O O O O O O Si O O Si Si Hf O O Hf O Hf Hf O O O O O O Hf O Hf O O O O O Hf Hf O Hf Hf O O Hf Hf O O Hf Hf Hf O O Hf O Hf O O O O O O Hf Hf O O O Hf O Hf O O O O O O O O O O O O Hf O O O Hf Hf Th O O Mg O Th O Th Mg Th O Th O O O O Th O O O O O", "tags": "1110001100010010101011111100111101111010010011000101000010111001101101012222221122122222112122221221112112112121112222121212112111211111211211211111111111111111111111", "positions_angstrom": [[6.422, 2.37, 9.828], [3.238, 5.692, 9.784], [1.703, 5.765, 10.269], [10.055, 2.446, 8.88], [4.059, 4.326, 5.93], [10.076, 6.903, 7.721], [1.862, 4.558, 13.104], [9.775, 0.664, 12.858], [9.13, 8.247, 5.843], [6.52, 6.773, 7.684], [8.006, 0.011, 5.775], [4.979, 9.643, 10.585], [5.602, 4.932, 5.864], [1.937, 6.441, 5.622], [1.216, 7.208, 9.676], [5.473, 0.71, 6.512], [9.014, 4.519, 11.65], [7.048, 4.171, 7.916], [7.188, 6.846, 12.136], [9.766, 10.467, 7.628], [8.687, 0.744, 10.158], [5.424, 8.282, 9.698], [3.86, 0.206, 10.034], [3.13, 1.527, 9.405], [5.459, 4.848, 9.635], [9.547, 6.042, 11.323], [3.003, 5.303, 5.084], [2.064, 6.485, 7.247], [9.201, 9.706, 13.068], [10.196, 3.322, 11.41], [3.771, 2.999, 9.592], [8.354, 4.436, 13.1], [3.913, 1.186, 6.356], [8.489, 7.314, 11.287], [6.766, 3.903, 9.475], [4.602, 8.98, 12.004], [1.743, 5.612, 11.866], [9.46, 9.825, 6.138], [7.98, 4.321, 10.41], [7.665, 1.368, 7.969], [1.809, 9.397, 5.879], [8.011, 7.645, 9.733], [6.841, 5.403, 6.861], [6.835, 9.361, 7.888], [9.272, 8.62, 11.828], [0.532, 2.982, 10.022], [6.793, 7.977, 8.743], [0.389, 10.054, 5.354], [3.007, 0.001, 5.647], [6.344, 2.19, 13.315], [3.948, 2.685, 5.638], [3.982, 4.492, 9.016], [1.074, 7.456, 8.082], [0.328, 6.162, 5.317], [9.141, 1.09, 8.644], [9.542, 6.713, 6.195], [2.721, 8.873, 14.348], [3.537, 4.511, 7.41], [6.361, 10.435, 10.765], [6.958, 1.572, 14.674], [1.047, 4.448, 9.561], [3.166, 1.264, 7.802], [1.465, 8.93, 7.442], [1.649, 0.896, 14.56], [0.411, 4.298, 13.788], [2.218, 7.992, 5.117], [10.478, 9.09, 14.12], [7.237, 1.264, 10.702], [8.254, 5.712, 6.082], [1.658, 1.788, 10.098], [6.946, 0.243, 7.018], [1.44, 9.777, 14.685], [9.915, 8.371, 23.326], [2.911, 1.874, 21.757], [8.16, 4.278, 23.752], [8.163, 0.464, 22.237], [9.909, 1.876, 21.754], [4.662, 0.464, 22.24], [4.574, 4.966, 18.268], [6.116, 3.66, 18.989], [2.911, 7.122, 21.741], [1.163, 9.516, 23.758], [0.997, 6.712, 15.831], [8.166, 9.52, 23.758], [9.913, 4.594, 21.938], [6.413, 8.373, 23.33], [6.411, 9.848, 21.948], [1.164, 5.709, 22.22], [8.479, 9.594, 16.286], [10.052, 2.261, 15.871], [4.659, 9.519, 23.763], [0.976, 0.633, 20.18], [9.918, 7.122, 21.738], [2.913, 3.127, 23.339], [6.412, 3.13, 23.334], [8.161, 1.834, 23.71], [2.798, 1.872, 19.562], [9.911, 3.128, 23.336], [9.914, 9.848, 21.942], [5.219, 7.039, 14.024], [4.568, 10.037, 17.672], [7.782, 4.648, 18.19], [4.664, 1.832, 23.714], [7.943, 4.158, 16.255], [6.574, 7.435, 19.627], [1.163, 0.463, 22.236], [9.992, 2.053, 19.621], [0.884, 8.336, 19.977], [1.163, 7.073, 23.696], [9.931, 9.551, 19.445], [1.163, 4.272, 23.754], [9.981, 6.656, 19.557], [8.364, 2.705, 18.666], [4.479, 0.693, 15.711], [6.413, 4.595, 21.932], [8.166, 7.08, 23.692], [6.408, 1.875, 21.754], [2.914, 4.592, 21.94], [2.715, 7.342, 19.602], [8.163, 5.713, 22.218], [4.991, 1.298, 13.113], [4.664, 4.276, 23.754], [8.156, 5.709, 20.073], [2.912, 8.37, 23.328], [2.917, 0.939, 17.816], [9.846, 8.174, 16.019], [1.158, 1.829, 23.711], [4.653, 6.292, 20.017], [3.067, 6.292, 17.879], [4.694, 4.736, 16.247], [6.415, 7.125, 21.74], [1.211, 5.821, 20.116], [3.226, 8.938, 18.67], [8.446, 8.284, 19.895], [8.328, 0.634, 20.131], [1.017, 2.677, 18.59], [4.666, 7.079, 23.692], [10.026, 0.623, 18.072], [6.496, 1.772, 19.567], [2.913, 9.847, 21.945], [6.444, 6.168, 18.009], [5.845, 9.01, 18.925], [4.663, 5.711, 22.219], [1.168, 1.34, 16.769], [3.778, 2.764, 14.845], [1.984, 3.13, 16.085], [2.355, 3.029, 12.873], [5.301, 7.17, 12.023], [9.998, 8.015, 17.991], [3.325, 6.907, 15.608], [4.827, 8.647, 16.229], [5.398, 9.727, 14.225], [0.472, 2.098, 13.311], [10.486, 4.665, 15.952], [4.653, 0.954, 20.029], [6.985, 5.539, 14.493], [2.924, 5.151, 14.165], [1.024, 9.726, 16.281], [8.819, 6.581, 15.372], [5.772, 3.682, 13.66], [8.145, 1.224, 16.473], [7.684, 9.541, 13.642], [6.26, 0.924, 17.82], [3.507, 3.582, 19.142], [9.742, 5.233, 18.081], [7.402, 1.995, 12.123]]}, "run_times": ["melt and quench of 2 cells with the learned potential PET-MAD, 64 runs (166 atoms): 3,061 to 6,061 s each on 4 vCPUs (AMD EPYC, Intel Xeon).", "r²SCAN relaxation, 127 runs (166 atoms): 162 to 914 s each on 16 vCPUs (AMD EPYC, Intel Xeon).", "HSE06 single point, 4 runs (166 atoms): 492 to 948 s each on 16 vCPUs (AMD EPYC, Intel Xeon)."]}